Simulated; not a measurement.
{"formula": "Ba3Sr3AgIn2", "space_group": "P-62m", "property": "Bader charges", "method": {"name": "r²SCAN, with Bader's analysis of the density", "program": "our DFT code", "known_error": "In our tests on over 100 crystals, our DFT code's and VASP's mean charges of an element differed by 0.01 e in the median, and by about 0.3 e at most, in perchlorates, where our DFT code's match a calculation with all the electrons."}, "notes": ["A Bader charge is not an oxidation state: in a salt it's usually smaller, and in an alloy it also counts how the atoms share the space.", "Our own script averages the atoms' charges, and gives any maximum of the density on a bond between two like atoms of a non-metal or metalloid to those atoms.", "Electrons between the atoms, as in an electride, count as an atom's unless the density has a maximum there.", "The remaining notes are on the crystal's structure and ground state.", "r²SCAN can give a metal moments that are too large, or that the real one lacks, and can choose the wrong order."], "structure": {"cell": {"a": 9.726, "c": 4.616}, "sites": [["Ba", "3f", 0.2533, 0, 0], ["Sr", "3g", 0.585, 0, 0.5], ["Ag", "1b", 0, 0, 0.5], ["In", "2c", "1/3", "2/3", 0]], "relaxed_in": "r²SCAN", "starting_structure": "a calculated one from the Alexandria database"}, "values": {"mean_charges_e": {"Ba": 0.89, "Sr": 1.18, "Ag": -1.91, "In": -2.15}, "mean_basin_volumes_Å3": {"Ba": 36.7, "Sr": 27.9, "Ag": 51.7, "In": 66.3}}, "ground_state": {"method": "r²SCAN", "program": "our DFT code", "energy_above_hull_meV_per_atom": 99, "magnetic_order": "ferromagnetic"}, "run_times": {"this_property": ["Our DFT code, r²SCAN single point with Bader charges (9 atoms, 275 k-points, spin-polarised): 2.9 min on 4 vCPUs (Intel Xeon)."]}}